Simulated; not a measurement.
{"formula": "Tl2CeUS4", "space_group": "P2/m", "property": "Bader charges", "method": {"name": "r²SCAN+rVV10, with Bader's analysis of the density", "program": "our DFT code", "known_error": "In our tests on over 100 crystals, our DFT code's and VASP's mean charges of an element differed by 0.01 e in the median, and by about 0.3 e at most, in perchlorates, where our DFT code's match a calculation with all the electrons."}, "notes": ["A Bader charge is not an oxidation state: in a salt it's usually smaller, and in an alloy it also counts how the atoms share the space.", "Our own script averages the atoms' charges, and gives any maximum of the density on a bond between two like atoms of a non-metal or metalloid to those atoms.", "The values leave out spin–orbit coupling.", "The remaining notes are on the crystal's structure and ground state.", "r²SCAN leaves the 4f electron of trivalent Ce at the Fermi level, which can make an insulator a metal. A partly filled 4f shell has several states in r²SCAN, and a calculation can end in one that is up to 0.1 eV per atom above the lowest.", "A partly filled 5f shell has several states in r²SCAN, and a calculation can end in one that is up to 0.1 eV per atom above the lowest, with another gap and another ranking of the magnetic orders.", "The ground state's moments on uranium are the spins alone, without the orbital moments that spin–orbit coupling brings. The real moments on uranium, and their order, may be quite different, or they may vanish.", "r²SCAN puts the filled 5f levels of uranium too high and the empty ones too low, so the real gap may be much wider than r²SCAN's.", "With spin–orbit coupling a gap in r²SCAN+rVV10 is usually too narrow, so it needn't be nearer the real one than the gap without.", "r²SCAN+rVV10 can choose the wrong magnetic order, or give one to a crystal that really has none."], "structure": {"cell": {"a": 7.178, "b": 4.143, "c": 7.809, "beta": 107.77}, "sites": [["Tl", "1a", 0, 0, 0], ["Tl", "1e", 0.5, 0.5, 0], ["Ce", "1f", 0, 0.5, 0.5], ["U", "1g", 0.5, 0, 0.5], ["S", "2m", 0.2403, 0, 0.7057], ["S", "2n", 0.2703, 0.5, 0.2957]], "relaxed_in": "r²SCAN+rVV10", "starting_structure": "a calculated one from the Alexandria database"}, "values": {"mean_charges_e": {"Tl": 0.59, "Ce": 1.83, "U": 1.95, "S": -1.24}, "mean_basin_volumes_Å3": {"Tl": 30.8, "Ce": 20.5, "U": 21.3, "S": 29.4}}, "ground_state": {"method": "r²SCAN+rVV10", "program": "our DFT code", "energy_above_hull_meV_per_atom": 57, "magnetic_order": "antiferromagnetic"}, "run_times": {"this_property": ["Our DFT code, r²SCAN+rVV10 single point with Bader charges (16 atoms, 90 k-points, spin-polarised): 7.2 min on 16 vCPUs (Intel Xeon)."]}}